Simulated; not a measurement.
{"formula": "Zn2Ga", "space_group": "Pnma", "property": "relaxed structure and formation energy", "method": {"name": "r²SCAN", "program": "dft", "known_error": "On alloys and other crystals with few anions or none in our tests, it missed measured formation enthalpies by 0.05 eV per atom and volumes by 1.5% on average. Its competing phases and elements may have used any of our builds. Put on one zero, their energies agreed within 0.13 meV per atom in nine of ten, but about one magnetic run in fifty ended in another state."}, "notes": ["DFT took every step of the relaxation. No distortion of lower symmetry was looked for, except any that an order of spins or orbitals brings, so the crystal may be unstable against one.", "The hull is built from a list of measured and predicted phases of these elements, in the same method. Most of those were relaxed by a learned potential and then loosely by DFT, which in a few left the potential's cell as it was.", "The states at the Fermi level are averaged over about 0.1 eV.", "A label such as Zn1 counts that element's sites, in the structure's order.", "The formation energy is relative to hcp Zn and α-Ga."], "caution": "Some of these results are doubtful; see the notes after them.", "values": {"formation_energy_eV_per_atom": 0.055, "energy_above_hull_meV_per_atom": 55, "cohesive_energy_eV_per_atom": 1.87, "band_gap_eV": 0.0, "states_at_fermi_level_per_eV_per_atom": 0.23, "unenhanced_sommerfeld_coefficient_mJ_per_K2_per_mol_of_atoms": 0.55, "density_g_per_cm3": 6.96, "volume_Å3_per_atom": 15.95, "magnetic_order": "none", "dimensions_of_bonding": 3, "is_polar": false, "nearest_neighbours_Å": {"Zn–Ga": 2.45}, "neighbours": {"Zn1": "4 Ga (1 at 2.48, 2 at 2.80 and 1 at 3.09 Å) and 7 Zn at 2.50 to 2.92 Å", "Zn2": "5 Ga (1 at 2.45, 2 at 2.77 and 2 at 2.91 Å) and 5 Zn (1 at 2.50, 2 at 2.75 and 2 at 2.92 Å)", "Ga": "9 Zn at 2.45 to 3.09 Å and 2 Ga at 3.05 Å"}, "lowest_mixture_of_other_formulas": [{"formula": "Zn", "share_of_atoms": 0.667}, {"formula": "Ga", "share_of_atoms": 0.333}], "energy_above_that_mixture_meV_per_atom": 55}, "structure": {"cell": {"a": 6.772, "b": 3.816, "c": 7.404}, "sites": [["Zn", "4c", 0.1073, 0.25, 0.0844], ["Zn", "4c", 0.119, 0.25, 0.7475], ["Ga", "4c", 0.1508, 0.25, 0.4172]], "relaxed_in": "r²SCAN", "before_relaxation": {"source": "a calculated one from the Alexandria database", "space_group": "Pnma", "cell": {"a": 5.692, "b": 3.971, "c": 8.547}, "sites": [["Zn", "4c", 0.1231, 0.25, 0.0818], ["Zn", "4c", 0.1232, 0.25, 0.7518], ["Ga", "4c", 0.1292, 0.25, 0.4119]]}}, "notes_on_the_results": {"notes": ["The crystal's relaxation moved far from the starting structure.", "Started from a learned potential's guess instead, DFT relaxes the crystal into another form, which isn't clearly lower.", "Another structure of this formula, one from Alexandria in space group P-3m1, lies 11 meV per atom above the crystal.", "No lower state came from starting with parallel spins."]}, "run_times": {"relaxation_and_ground_state": ["The learned potential PET-MAD, first guess at the structure, which DFT may not use (12 atoms): 14 s on 4 vCPUs (Intel Xeon).", "r²SCAN single point, 10 runs (12 atoms): from 9 s (180 k-points, light settings) to 36 s (450 k-points) on 4 vCPUs (AMD EPYC), summing to 3.4 min.", "r²SCAN relaxation, 6 runs (12 atoms): from 17 s (210 k-points, 11 steps) to 20 s (440 k-points, 8 steps) on 16 vCPUs (AMD EPYC), summing to 1.8 min.", "r²SCAN relaxation (12 atoms, 80 k-points, 5 steps): 17 s on 4 vCPUs (AMD EPYC).", "r²SCAN single point with band energies (12 atoms, 224 k-points, bands at 226 k-points): 11 s on 16 vCPUs (AMD EPYC).", "Together these used 47 vCPU-minutes."]}}